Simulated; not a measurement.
{"formula": "Sc2AuGa", "space_group": "Fm-3m", "property": "Mössbauer parameters", "of": {"nucleus": "197Au"}, "method": {"name": "r²SCAN", "program": "dft", "known_error": "In our tests on ten salts, and no alloy, its splittings missed the measured ones by 0.4 mm/s on average, and by as much where they were small."}, "notes": ["The parameters are for atoms at rest. They are calculated with harder PAW data than usual. Velocities are for the γ ray of 77.3 keV.", "The line was fitted to shifts from −1.47 to +2.45 mm/s, so one outside that range may be further off.", "The values leave out spin–orbit coupling."], "structure": {"cell": {"a": 6.752}, "sites": [["Sc", "8c", 0.25, 0.25, 0.25], ["Au", "4a", 0, 0, 0], ["Ga", "4b", 0.5, 0.5, 0.5]], "relaxed_in": "r²SCAN", "starting_structure": "a calculated one from the Alexandria database"}, "values": {"sites": {"Au": {"isomer_shift_mm_per_s": null, "quadrupole_splitting_mm_per_s": 0}}}, "ground_state": {"method": "r²SCAN", "program": "dft", "energy_above_hull_meV_per_atom": 26, "magnetic_order": "none"}, "notes_on_the_results": {"notes": ["At Au the isomer shift comes out as +5.09 mm/s.", "By Löwdin's projections, Au's d orbitals hold 9.58 electrons. These counts move charge from anions to cations, so they compare only between sites with like neighbours, and to about 0.03 electron.", "The isomer shift is against a source in Pt, from the density at the nucleus by a straight line that is fitted to the measured shifts of 12 sites. It misses those by nearly a fifth of their range, so the shift isn't given as a value."]}, "run_times": {"this_property": ["r²SCAN single point with electric field gradients, 2 runs (4 atoms, 800 eV cutoff): 40 s (17×17×17 k-mesh) and 1.8 min (24×24×24 k-mesh) on 4 vCPUs (Intel Xeon).", "r²SCAN single point (4 atoms, 14×14×14 k-mesh): 13 s on 4 vCPUs (Intel Xeon).", "Together these used 11 vCPU-minutes."]}}